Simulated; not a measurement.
{"formula": "CaLaN", "space_group": "P4/nmm", "property": "one free layer's structure and bands, and the energy to peel it off the crystal", "method": {"name": "r²SCAN+rVV10", "program": "dft", "known_error": "In our tests its exfoliation energies lay within the wide scatter of measurements for three crystals and 35% under the one measurement for a fourth, and of gapless layers only graphene has been compared, whose work function it put 0.3 eV too low."}, "notes": ["The layer's values leave out spin–orbit coupling.", "The layer was relaxed with about 14 Å of vacuum between its images, keeping its symmetry, and wasn't tested for distortions or unstable vibrations. Its cell is converged to about 0.3% by its stress, with any steps made between relaxations in fixed cells.", "The space group and the ground state are the bulk crystal's, as are the sizes of the errors in the later notes, though their warnings about the method hold for the layer too."], "caution": "Some of these results are doubtful; see the notes after them.", "values": {"exfoliation_energy_meV_per_Å2": 63.5, "exfoliation_energy_meV_per_atom": 152, "layer_band_gap_eV": 0.0, "layer_states_at_fermi_level_per_eV_per_atom": 0.56, "layer_work_function_eV": 2.84, "layer_magnetic_order": "none", "layer_thickness_between_outermost_nuclei_Å": 7.34, "layer_strain_when_freed_percent": 0.0, "layer_spacing_in_the_crystal_Å": 10.3, "shortest_contact_between_layers_Å": 3.9}, "structure": {"free_layer": {"layer_group_in_its_standard_setting": "p4/nmm", "cell": {"a": 3.788, "b": 3.788, "gamma": 90.0}, "columns": ["element", "x", "y", "height_Å"], "atoms": [["Ca", 0.0, 0.0, -3.67], ["Ca", 0.5, 0.5, 3.67], ["La", 0.5, 0.5, -1.196], ["La", 0.0, 0.0, 1.196], ["N", 0.0, 0.0, -1.281], ["N", 0.5, 0.5, 1.281]], "relaxed_in": "r²SCAN+rVV10"}, "bulk_crystal": {"origin_choice": 2, "cell": {"a": 3.788, "c": 10.3}, "sites": [["Ca", "2c", 0.25, 0.25, 0.1377], ["La", "2c", 0.25, 0.25, 0.6171], ["N", "2c", 0.25, 0.25, 0.376]], "relaxed_in": "r²SCAN+rVV10", "starting_structure": "a calculated one from the Alexandria database"}}, "ground_state": {"method": "r²SCAN+rVV10", "program": "dft", "energy_above_hull_meV_per_atom": 57, "magnetic_order": "ferromagnetic", "kind_of_order_is_decided_in_this_method": false}, "notes_on_the_results": {"notes": ["The crystal's moments died in the free layer, and its values are without them. A run can lose moments even where they would lower its energy, so the layer may still be magnetic.", "The shortest contact between the crystal's layers is Ca–Ca, which may be partly a chemical bond, unlike those in the van der Waals crystals of our tests.", "The remaining notes are on the crystal's structure and ground state.", "The magnetic order is undecided, since no order with opposed spins was tried. DFT often gives a metal weak moments that the real one lacks, so this one's may not be real."]}, "run_times": {"this_property": ["r²SCAN+rVV10 single point, 2 runs (6 atoms, 1,575 k-points, spin-polarised): 12 to 77 s each on 16 vCPUs (AMD EPYC).", "r²SCAN+rVV10 single point, 5 runs (6 atoms, 225 k-points, cell with vacuum): from 16 s to 51 s (spin-polarised) on 4 vCPUs (AMD EPYC), summing to 3.3 min.", "r²SCAN+rVV10 relaxation in a fixed cell (6 atoms, 225 k-points, cell with vacuum, 6 steps): 11 s on 16 vCPUs (AMD EPYC).", "r²SCAN+rVV10 single point with band energies (6 atoms, 225 k-points, bands at 96 k-points, cell with vacuum): 11 s on 16 vCPUs (AMD EPYC).", "Together these used 43 vCPU-minutes."]}}